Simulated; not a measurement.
{"formula": "Cu2CrF6", "space_group": "Pnnm", "property": "Bader charges", "method": {"name": "r²SCAN+U (U = 3 eV on Cu and 1 eV on Cr), with Bader's analysis of the density", "program": "our DFT code", "known_error": "In our tests on over 100 crystals, our DFT code's and VASP's mean charges of an element differed by 0.01 e in the median, and by about 0.3 e at most, in perchlorates, where our DFT code's match a calculation with all the electrons."}, "notes": ["A Bader charge is not an oxidation state: in a salt it's usually smaller, and in an alloy it also counts how the atoms share the space.", "Our own script averages the atoms' charges, and gives any maximum of the density on a bond between two like atoms of a non-metal or metalloid to those atoms.", "Electrons between the atoms, as in an electride, count as an atom's unless the density has a maximum there.", "The remaining notes are on the crystal's structure and ground state.", "r²SCAN+U can choose the wrong magnetic order, or give one to a crystal that really has none."], "caution": "The crystal's structure or ground state is in some doubt; see the notes after the results.", "values": {"mean_charges_e": {"Cu": 1.16, "Cr": 2.05, "F": -0.73}, "mean_basin_volumes_Å3": {"Cu": 10.9, "Cr": 7.6, "F": 13.9}}, "structure": {"cell": {"a": 4.821, "b": 5.48, "c": 8.614}, "sites": [["Cu", "4e", 0, 0, 0.1891], ["Cr", "2c", 0, 0.5, 0], ["F", "4g", 0.1766, 0.1833, 0], ["F", "8h", 0.234, 0.6343, 0.1577]], "relaxed_in": "r²SCAN+U (U = 3 eV on Cu and 1 eV on Cr)", "starting_structure": "a calculated one from the Alexandria database"}, "ground_state": {"method": "r²SCAN+U", "program": "our DFT code", "energy_above_hull_meV_per_atom": 75, "magnetic_order": "ferrimagnetic", "kind_of_order_is_decided_in_this_method": false}, "notes_on_the_results": {"notes": ["The remaining notes are on the crystal's structure and ground state.", "The lowest calculated mixture of competing phases rests on the fitted energy of Cu, with which that metal's compounds are usually off by 0.1 eV for each of its atoms, and seldom by over 0.3. Alloys and other metal-rich compounds of Cu are left out in r²SCAN+U, and one of them might lower the mixture.", "The magnetic order is undecided, since the lowest states are too close to rank with confidence.", "The crystal comes out as a metal with its U, which suits insulators: a U favours moments, and an order of charges or orbitals that would open a gap can be missed."]}, "run_times": {"this_property": ["Our DFT code, r²SCAN+U single point with Bader charges (18 atoms, 360 k-points, spin-polarised): 51 s on 16 vCPUs (AMD EPYC)."]}}